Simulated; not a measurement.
{"series": "Co(EtCp)2* (EtCp is ethylcyclopentadienyl, C7H9), on the clean faces of conductors", "what_changes": "the face", "about": "These values are gathered from the members' own records, and the series may have further members that aren't given here. A pair of members is compared in the methods that have both. The methods disagree on it if two put it in opposite orders, each by more than any stated margin, and it's otherwise too close to tell if one is within that margin. Signs are counted likewise. A percentage is null where the mean size is within the margin. Agreement between methods doesn't show that they're right.", "quantities": [{"quantity": "the energy of Co(EtCp)2(g) → Co(EtCp)2*, in eV", "methods_and_checks": ["Plane-wave PAW DFT. rev-vdW-DF2 made the structures and vibrations, from starts that learned potentials proposed, and r²SCAN+rVV10, optB88-vdW and RPBE are single points on those structures. optB88-vdW is close kin to rev-vdW-DF2, so their agreement shows little, and RPBE has no dispersion, so it binds large fragments too weakly. A star marks what is adsorbed. Each fragment is alone in its cell on a clean face, where a film that grows is crowded and rough. Energies are electronic, with no zero-point energy unless they say so. Against 9 binding energies of H, O and small molecules on Ru, Rh and Ir, derived from measurements, the mean absolute error was 0.33 eV (29% of the mean size) in rev-vdW-DF2, 0.49 (43%) in r²SCAN+rVV10, 0.33 (29%) in optB88-vdW and 0.29 (25%) in RPBE. In rev-vdW-DF2, all of them were too strong. RPBE's error is mostly that of NH₃ and two alkanes, which it binds too weakly or not at all. In rev-vdW-DF2, 7 differences between them of over 0.2 eV (0.61 on average) were 25% off, and 100% had the right sign. So rev-vdW-DF2 missed our pass mark (0.2 eV and 25%, with differences under 50% off and 85% right in sign). Trends between faces are barely tested. No measured case had a halogen, a precursor or a large ligand, or was on Mo or a compound. In all 26 whole reactions that were checked against tabulated enthalpies (of metal halides, carbonyls and RuO₄), all four methods put the way from the gaseous precursor to the film too far uphill, by a mean 1.6 to 1.9 eV a molecule (47% to 57% of the mean size). Their spread doesn't show this error, and how it's shared among the steps is unknown."], "members": [{"member": "Co(0001)", "rev-vdW-DF2": -1.83, "r²SCAN+rVV10": -1.84, "optB88-vdW": -1.83, "RPBE": 0.29}, {"member": "CoAl(110)", "rev-vdW-DF2": -1.73, "r²SCAN+rVV10": -1.8, "optB88-vdW": -1.65, "RPBE": 0.12}, {"member": "CoSi₂(110)", "rev-vdW-DF2": -1.75, "r²SCAN+rVV10": -1.74, "optB88-vdW": -1.89, "RPBE": -0.47}, {"member": "CoSi₂(111)", "rev-vdW-DF2": -1.85, "r²SCAN+rVV10": -1.96, "optB88-vdW": -1.95, "RPBE": -0.57}], "agreement": {"margin": 0.05, "all methods but RPBE": {"on_each_member's_sign": {"agree": 4, "disagree": 0}, "on_each_pair's_order": {"agree": 2, "disagree": 2, "too_close_to_tell": 2}}, "all methods": {"on_each_member's_sign": {"agree": 2, "disagree": 2}, "on_each_pair's_order": {"agree": 2, "disagree": 3, "too_close_to_tell": 1}}, "r²SCAN+rVV10 against rev-vdW-DF2": {"on_each_member's_sign": {"agree": 4, "disagree": 0}, "on_each_pair's_order": {"agree": 3, "disagree": 0, "too_close_to_tell": 3}, "mean_difference": -0.045, "mean_absolute_difference_as_percent_of_the_mean_size": 2.8, "mean_absolute_difference_in_changes_between_members_as_percent_of_their_mean_size": 95.5}, "optB88-vdW against rev-vdW-DF2": {"on_each_member's_sign": {"agree": 4, "disagree": 0}, "on_each_pair's_order": {"agree": 3, "disagree": 1, "too_close_to_tell": 2}, "mean_difference": -0.04, "mean_absolute_difference_as_percent_of_the_mean_size": 4.5, "mean_absolute_difference_in_changes_between_members_as_percent_of_their_mean_size": 172.7}, "RPBE against rev-vdW-DF2": {"on_each_member's_sign": {"agree": 2, "disagree": 2}, "on_each_pair's_order": {"agree": 2, "disagree": 2, "too_close_to_tell": 2}, "mean_difference": 1.63, "mean_absolute_difference_as_percent_of_the_mean_size": 91.2, "mean_absolute_difference_in_changes_between_members_as_percent_of_their_mean_size": 702.3}}}]}